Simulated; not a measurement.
{"material": "amorphous SiO₂/largely crystalline HfO₂ with an oxide layer of 75% Ti and 25% W", "family": "dipole layers between amorphous silica and largely crystalline hafnia", "design": {"dopant": "W", "codopant": "Ti", "share": 75}, "added_cations_1e14_per_cm2": {"Ti": 5.44, "W": 1.81}, "method": "Learned potentials made this structure. NEP89 quenched the two films, and PET-MAD relaxed them, and then, with every mass set to 25 u, melted the middle of the stack at 5000 K, held it at 3200 K for 4.5 ps, cooled it to 1400 K in 9 ps and then to 100 K, and relaxed it. r²SCAN at 500 eV (PAW, Γ point, dipole correction) then relaxed it for up to 12 steps, towards 0.12 eV/Å. Atoms tagged 0 stayed where the potentials put them, and those tagged 2 moved as one body. The undoped stacks' and crystalline oxides' values were calculated beforehand in the DFT code, with the same PAW files. A threshold shift is the vacuum step of a blank, which is the same stack with a layer of HfO₂, less this stack's.", "check_against_measurements": "This method missed its check: for six elements, differences between mean shifts were 0.32 V off, where 0.25 was allowed and predicting no change gives 0.44. That supports a large change's direction, and not its size. The other quantities are unchecked. Measured with Ti alone, in other stacks: about +0.25 V for 1 nm of its oxide (Maeng et al., Applied Physics Letters 96, 082905, 2010). No measured shift was compared for W.", "limits": "There is no silicon channel, gate metal or fixed charge, and the layer was put at the interface by hand. The potentials have no explicit long-range electrostatics. PET-MAD's energies favour large dipoles more than r²SCAN's do, so it probably exaggerates differences between layers. The slab's free faces can set its gap. The melt's height is fixed by an assumed volume for each oxide, which the added thickness mostly repeats.", "note": "This is one small glass. Its step scatters from glass to glass by 0.6 to 1.2 V, depending on the layer, so only the mean of many is a prediction. A state's shares are as the DFT code divides it among the atoms, and another division would give other shares.", "zero_of_the_shifts": "The blank only adds HfO₂ to HfO₂, which should shift nothing, yet its vacuum step lies 0.26 ± 0.05 V from that of the stack with no layer, for an unknown cause. So the zero of these shifts is unsure by about that much, and those from the blank were mostly more negative than the measured ones. This layer's mean shift is negative from the blank and positive from the stack with no layer, so the calculation doesn't show which way it moves a threshold.", "threshold_shift_of_all_cells_V": {"mean": -0.244, "standard_error": 0.078, "cells": 125, "mean_from_the_stack_with_no_layer": 0.011}, "r2SCAN": {"vacuum_step_hafnia_less_silica_eV": -1.559, "slab_gap_eV": 3.293, "highest_filled_state_shares": {"O": 0.96, "Si": 0.0, "Hf": 0.04, "Ti": 0.0, "W": 0.0}, "lowest_empty_state_shares": {"O": 0.31, "Si": 0.01, "Hf": 0.02, "Ti": 0.31, "W": 0.36}, "threshold_shift_V": -0.347, "largest_force_left_eV_per_angstrom": 0.092, "dopants": {"Ti": {"effective_coordination_number": 4.97, "oxygen_bond_angstrom": 1.921, "share_of_its_oxygens_on_Si": 0.19, "share_of_its_oxygens_on_Hf": 0.7}, "W": {"effective_coordination_number": 5.01, "oxygen_bond_angstrom": 1.863, "share_of_its_oxygens_on_Si": 0.2, "share_of_its_oxygens_on_Hf": 0.3}}, "Si_O_Si_bridges": 44, "oxygens_on_one_Si": 8, "O_O_bonds": 0}, "structure_from_the_learned_potentials": {"cell_angstrom": [10.5, 10.5, 30.0], "elements": "O O O O O Si O Si O O O O Si O Si O Si O Si O O O O Si O Si Si Si O Si O O O Si O Si Si O Si Si O O Si O O Si O Si O O O O O O O Si Si O O O O Si O O O O O O Si O O Si O Hf O O O O Hf Hf O O Hf O O Hf O O Hf O Hf O O O O O Hf O Hf O O O O O O O Hf O O O Hf Hf Hf O O Hf O Hf Hf O O O Hf Hf Hf O O O O O O Hf Hf Hf O O Hf O O O O O O Hf Ti O O Ti O Ti W O W O Ti O O O O O O O Ti O Ti O O O O O", "tags": "00010111010101100110000000010110111000000010110111001100010111111011110112222121121122112121222212112222122121122112121222111122211211121111121211111111111111111111111111", "positions_angstrom": [[1.98, 3.914, 8.19], [7.871, 2.614, 8.308], [5.545, 5.747, 6.812], [3.739, 7.831, 9.414], [4.013, 0.08, 6.232], [0.794, 1.924, 12.083], [2.856, 4.92, 10.479], [9.687, 4.531, 11.423], [9.98, 6.447, 5.43], [7.46, 2.777, 12.784], [4.756, 4.007, 8.58], [5.894, 1.106, 11.144], [0.583, 4.335, 8.92], [5.938, 8.817, 10.769], [2.352, 8.698, 9.955], [0.914, 9.46, 9.17], [7.845, 2.907, 6.693], [10.375, 3.202, 11.975], [2.672, 1.012, 10.034], [8.814, 4.104, 6.172], [8.344, 1.584, 5.858], [6.611, 7.559, 8.489], [1.002, 4.284, 5.776], [5.262, 9.753, 6.848], [1.362, 9.98, 6.656], [8.335, 0.04, 6.38], [10.143, 5.045, 6.271], [0.544, 0.373, 14.281], [5.351, 8.254, 6.225], [5.005, 4.933, 12.472], [0.754, 1.722, 15.174], [2.798, 0.661, 8.484], [8.972, 5.084, 12.777], [5.922, 10.085, 11.784], [0.47, 7.124, 15.489], [9.176, 7.733, 6.069], [5.084, 4.227, 7.01], [10.095, 8.07, 7.365], [2.203, 3.553, 6.602], [0.196, 9.522, 7.721], [6.27, 3.27, 6.442], [4.989, 9.603, 8.435], [7.375, 1.464, 11.839], [9.394, 0.018, 7.635], [8.47, 1.545, 10.636], [4.049, 3.847, 10.033], [2.123, 1.965, 6.297], [2.578, 6.144, 11.588], [4.648, 9.845, 12.771], [5.234, 4.126, 11.091], [6.756, 10.362, 6.719], [8.835, 9.25, 5.451], [1.884, 7.509, 10.959], [1.92, 10.097, 13.813], [10.26, 2.956, 9.092], [2.582, 0.539, 6.884], [6.294, 7.138, 6.942], [2.994, 10.026, 10.669], [7.734, 7.048, 6.261], [4.121, 6.273, 12.185], [8.431, 4.147, 10.436], [7.653, 4.304, 13.41], [6.454, 5.318, 13.008], [1.696, 5.89, 12.942], [1.228, 1.382, 10.637], [10.331, 5.324, 7.873], [3.566, 2.324, 10.264], [0.313, 5.143, 10.372], [8.74, 2.773, 9.62], [2.115, 2.354, 12.932], [3.7, 4.014, 6.194], [5.337, 8.343, 9.34], [3.898, 2.897, 16.236], [1.873, 7.276, 23.042], [5.371, 0.593, 24.57], [0.123, 0.906, 22.743], [5.37, 3.4, 24.508], [4.024, 1.946, 18.727], [8.874, 2.026, 23.037], [3.537, 4.708, 16.966], [3.821, 9.801, 18.756], [1.871, 0.593, 24.565], [3.679, 3.232, 20.237], [5.526, 9.911, 20.705], [5.374, 8.653, 24.516], [5.374, 7.277, 23.046], [8.884, 2.411, 16.576], [1.957, 7.652, 20.957], [3.624, 9.941, 24.141], [6.929, 9.686, 18.597], [0.124, 9.943, 24.139], [4.28, 3.926, 13.552], [3.622, 0.907, 22.75], [8.873, 5.84, 24.567], [5.368, 5.839, 24.569], [7.127, 8.685, 22.564], [10.14, 8.58, 16.685], [0.122, 6.159, 22.748], [10.05, 0.734, 19.718], [3.323, 9.671, 16.22], [1.871, 5.839, 24.563], [3.622, 6.16, 22.747], [1.869, 3.4, 24.502], [7.122, 6.161, 22.754], [7.173, 6.961, 19.174], [3.616, 3.429, 22.552], [0.12, 4.689, 24.132], [5.463, 4.579, 20.262], [0.122, 8.68, 22.561], [3.044, 6.638, 16.435], [0.024, 3.771, 20.383], [3.619, 4.69, 24.134], [5.371, 2.025, 23.04], [8.968, 2.173, 20.889], [8.514, 5.112, 17.704], [7.124, 9.943, 24.146], [5.409, 2.085, 20.892], [1.871, 2.025, 23.034], [7.22, 8.654, 20.396], [1.876, 8.651, 24.511], [8.871, 3.401, 24.506], [0.118, 3.431, 22.549], [0.177, 8.324, 20.372], [5.377, 6.181, 19.058], [3.76, 8.696, 20.461], [1.048, 10.117, 20.201], [7.121, 3.434, 22.554], [7.123, 0.91, 22.756], [8.874, 8.652, 24.519], [3.105, 4.548, 18.861], [5.342, 7.416, 20.886], [7.121, 4.69, 24.138], [7.098, 3.339, 20.454], [5.577, 0.711, 19.146], [8.906, 7.347, 20.966], [8.877, 0.594, 24.567], [7.447, 3.716, 16.906], [1.814, 2.696, 20.837], [5.411, 7.848, 17.301], [5.558, 9.309, 15.076], [8.896, 9.823, 20.442], [3.631, 8.683, 22.56], [6.913, 2.446, 18.663], [8.874, 7.279, 23.047], [10.478, 1.679, 16.931], [7.353, 10.448, 12.555], [10.472, 2.577, 18.744], [3.046, 2.918, 14.389], [8.03, 8.689, 16.351], [8.986, 6.117, 19.149], [3.654, 9.644, 14.313], [8.562, 4.664, 20.38], [6.359, 9.227, 16.708], [9.663, 7.792, 18.566], [3.54, 1.112, 16.901], [3.7, 1.077, 14.796], [10.41, 0.798, 12.856], [1.902, 1.329, 17.343], [1.412, 8.533, 17.754], [0.237, 5.589, 19.653], [10.211, 9.87, 15.187], [3.141, 7.92, 14.245], [3.113, 8.272, 17.502], [5.521, 4.945, 17.386], [1.913, 6.388, 14.753], [9.941, 0.108, 17.779], [5.589, 0.476, 17.029], [3.65, 7.23, 19.018], [2.233, 4.523, 15.271], [7.558, 4.179, 15.006]]}, "structure_after_r2SCAN": {"cell_angstrom": [10.5, 10.5, 30.0], "elements": "O O O O O Si O Si O O O O Si O Si O Si O Si O O O O Si O Si Si Si O Si O O O Si O Si Si O Si Si O O Si O O Si O Si O O O O O O O Si Si O O O O Si O O O O O O Si O O Si O Hf O O O O Hf Hf O O Hf O O Hf O O Hf O Hf O O O O O Hf O Hf O O O O O O O Hf O O O Hf Hf Hf O O Hf O Hf Hf O O O Hf Hf Hf O O O O O O Hf Hf Hf O O Hf O O O O O O Hf Ti O O Ti O Ti W O W O Ti O O O O O O O Ti O Ti O O O O O", "tags": "00010111010101100110000000010110111000000010110111001100010111111011110112222121121122112121222212112222122121122112121222111122211211121111121211111111111111111111111111", "positions_angstrom": [[1.98, 3.914, 8.19], [7.871, 2.614, 8.308], [5.545, 5.747, 6.812], [3.764, 7.823, 9.419], [4.013, 0.08, 6.232], [0.936, 1.9, 12.14], [2.943, 4.912, 10.496], [9.756, 4.46, 11.452], [9.98, 6.447, 5.43], [7.562, 2.695, 12.791], [4.756, 4.007, 8.58], [5.975, 1.052, 11.159], [0.583, 4.335, 8.92], [6.037, 8.788, 10.719], [2.376, 8.681, 9.98], [0.914, 9.46, 9.17], [7.845, 2.907, 6.693], [10.462, 3.143, 12.034], [2.705, 0.998, 10.038], [8.814, 4.104, 6.172], [8.344, 1.584, 5.858], [6.611, 7.559, 8.489], [1.002, 4.284, 5.776], [5.262, 9.753, 6.848], [1.362, 9.98, 6.656], [8.335, 0.04, 6.38], [10.143, 5.045, 6.271], [0.998, 0.392, 14.387], [5.351, 8.254, 6.225], [5.102, 4.834, 12.54], [1.376, 1.758, 15.231], [2.798, 0.661, 8.484], [9.063, 5.026, 12.808], [6.067, 10.02, 11.76], [0.844, 7.136, 15.517], [9.176, 7.733, 6.069], [5.084, 4.227, 7.01], [10.095, 8.07, 7.365], [2.203, 3.553, 6.602], [0.196, 9.522, 7.721], [6.27, 3.27, 6.442], [4.989, 9.603, 8.435], [7.466, 1.409, 11.824], [9.394, 0.018, 7.635], [8.538, 1.498, 10.609], [4.118, 3.818, 10.061], [2.123, 1.965, 6.297], [2.717, 6.122, 11.618], [4.845, 9.709, 12.773], [5.306, 4.051, 11.135], [6.756, 10.362, 6.719], [8.835, 9.25, 5.451], [1.976, 7.484, 11.016], [2.21, 9.929, 13.897], [10.26, 2.956, 9.092], [2.582, 0.539, 6.884], [6.294, 7.138, 6.942], [3.025, 10.012, 10.678], [7.734, 7.048, 6.261], [4.267, 6.202, 12.205], [8.475, 4.092, 10.489], [7.786, 4.197, 13.459], [6.544, 5.186, 13.137], [1.871, 5.833, 12.989], [1.265, 1.361, 10.665], [10.331, 5.324, 7.873], [3.618, 2.298, 10.258], [0.355, 5.097, 10.394], [8.754, 2.75, 9.615], [2.306, 2.312, 12.908], [3.7, 4.014, 6.194], [5.356, 8.338, 9.326], [4.003, 2.703, 16.32], [2.401, 6.835, 23.038], [5.899, 0.152, 24.566], [0.651, 0.466, 22.74], [5.898, 2.959, 24.504], [4.477, 1.611, 18.73], [9.402, 1.585, 23.033], [3.858, 4.537, 17.036], [4.321, 9.445, 18.833], [2.399, 0.152, 24.561], [4.167, 2.875, 20.244], [6.051, 9.506, 20.736], [5.903, 8.212, 24.512], [5.902, 6.836, 23.042], [9.35, 2.104, 16.56], [2.487, 7.183, 20.954], [4.152, 9.501, 24.137], [7.399, 9.373, 18.576], [0.653, 9.503, 24.136], [4.372, 3.855, 13.634], [4.151, 0.467, 22.746], [9.402, 5.4, 24.563], [5.896, 5.399, 24.566], [7.655, 8.244, 22.561], [10.539, 8.466, 16.83], [0.651, 5.719, 22.744], [10.697, 0.387, 19.866], [3.72, 9.433, 16.278], [2.4, 5.399, 24.559], [4.151, 5.719, 22.743], [2.397, 2.96, 24.498], [7.65, 5.72, 22.75], [7.672, 6.641, 19.164], [4.144, 2.989, 22.548], [0.648, 4.248, 24.128], [5.984, 4.194, 20.233], [0.651, 8.24, 22.558], [3.428, 6.459, 16.443], [0.527, 3.423, 20.381], [4.147, 4.249, 24.13], [5.9, 1.585, 23.037], [9.478, 1.794, 20.903], [8.886, 4.717, 17.753], [7.652, 9.502, 24.142], [5.92, 1.688, 20.882], [2.4, 1.584, 23.03], [7.774, 8.325, 20.378], [2.404, 8.21, 24.507], [9.4, 2.961, 24.502], [0.646, 2.99, 22.545], [0.733, 7.916, 20.342], [5.905, 5.824, 19.064], [4.27, 8.275, 20.486], [1.661, 9.685, 20.3], [7.649, 2.993, 22.551], [7.651, 0.47, 22.752], [9.403, 8.212, 24.515], [3.507, 4.206, 18.939], [5.852, 7.001, 20.893], [7.649, 4.25, 24.135], [7.61, 2.949, 20.445], [6.018, 0.321, 19.171], [9.437, 6.948, 20.947], [9.406, 0.153, 24.563], [7.85, 3.345, 16.911], [2.302, 2.246, 20.83], [5.892, 7.591, 17.221], [5.936, 9.129, 15.034], [9.48, 9.446, 20.472], [4.16, 8.243, 22.556], [7.367, 2.108, 18.646], [9.402, 6.838, 23.043], [10.9, 1.296, 16.962], [7.501, 10.387, 12.507], [10.943, 2.23, 18.773], [3.138, 2.788, 14.48], [8.494, 8.539, 16.267], [9.46, 5.745, 19.154], [3.98, 9.492, 14.375], [9.074, 4.292, 20.41], [6.788, 8.992, 16.641], [10.097, 7.437, 18.539], [3.912, 0.89, 16.94], [4.024, 0.894, 14.833], [10.678, 0.773, 13.051], [2.27, 0.85, 17.444], [1.856, 8.253, 17.919], [0.723, 5.23, 19.598], [10.715, 10.139, 15.586], [3.458, 7.768, 14.269], [3.55, 8.02, 17.55], [5.867, 4.622, 17.384], [2.222, 6.276, 14.78], [10.336, -0.221, 17.997], [5.975, 0.201, 17.049], [4.181, 6.87, 18.972], [2.452, 4.428, 15.361], [7.837, 3.952, 15.045]]}, "run_times": ["melt and quench of 2 cells with the learned potential PET-MAD, 64 runs (170 atoms): 3,708 to 6,446 s each on 4 vCPUs (AMD EPYC).", "r²SCAN relaxation, 128 runs (170 atoms): 111 to 1,023 s each on 16 vCPUs (AMD EPYC, Intel Xeon).", "HSE06 single point, 4 runs (170 atoms): 633 to 946 s each on 16 vCPUs (AMD EPYC, Intel Xeon)."]}